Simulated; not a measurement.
{"series": "dissociative adsorption, as the crystal changes (reaction: Ga(CH₃)₃(g) → Ga(CH₃)₂* + CH₃*; face: (110); cover of the other sites: none; site: two bonded surface atoms)", "what_changes": "the crystal", "about": "These values are gathered from the members' own records, and the series may have further members that aren't given here. A pair of members is compared in the methods that have both. The methods disagree on it if two put it in opposite orders, each by more than any stated margin, and it's otherwise too close to tell if one is within that margin. Signs are counted likewise. A percentage is null where the mean size is within the margin. Agreement between methods doesn't show that they're right.", "quantities": [{"quantity": "the adsorption energy, in eV", "methods_and_checks": ["Plane-wave PAW DFT on slabs in VASP 6.6.1, with no zero-point terms. A learned potential proposed the structures, r²SCAN+rVV10 converged them, and any other method is a single point on those. This sort of step missed our check against measurements. Against 3 measured activation energies of hydrides' and HCl's sticking on Si(001) and Ge(001), with zero-point terms added and the lowest of our mechanisms for each, r²SCAN+rVV10 was off by 0.33 eV on average (98% of their mean size), and too low in each. On the same structures the error was 0.26 eV (77%) in HSE06-D3(BJ), 0.21 eV (62%) in rev-vdW-DF2, 0.19 eV (57%) in RPBE. An apparent activation energy of sticking is only a rough measure of the saddle's energy from the gas. These checks, and any counts of repeated searches, are from calculations in our DFT code, another code. On our DFT code's structures for 81 cases, VASP's barriers and energies differed from that code's by a mean 0.016 eV in r²SCAN+rVV10 (1.4% of their mean size), by 0.009 eV or less in HSE06-D3(BJ) and RPBE (under 1%), and by 0.031 eV in rev-vdW-DF2 (3%). In the 38 quickest of 64 cases that were repeated whole, r²SCAN+rVV10's values differed by a median 0.013 eV (1%). But three of those searches ended with another path or site, and had values up to fourfold, or 1.5 eV, apart. RPBE has no dispersion term, so can put a state that dispersion binds, as it does a large adsorbed molecule, far too high. The methods' agreement is therefore also counted without it."], "members": [{"member": "GaP, at two bonded surface atoms (bare Ga and bare P)", "r²SCAN+rVV10": -1.14, "HSE06-D3(BJ)": -1.26, "rev-vdW-DF2": -0.94, "RPBE": 0.15}, {"member": "InP, at two bonded surface atoms (bare In and bare P)", "note": "In its lowest product a fragment is also bonded to a further atom of the surface, and other members may have missed such a form. Its reaction energy is for the product in which Ga(CH₃)₂ goes to the In atom and CH₃ to the P atom, and its other values are for a path on which Ga(CH₃)₂ goes to the P atom and CH₃ to the In atom.", "r²SCAN+rVV10": -1.25, "HSE06-D3(BJ)": -1.35, "rev-vdW-DF2": -1.03, "RPBE": 0.0}], "agreement": {"margin": 0.03, "all methods but RPBE": {"on_each_member's_sign": {"agree": 2, "disagree": 0}, "on_each_pair's_order": {"agree": 1, "disagree": 0}}, "all methods": {"on_each_member's_sign": {"agree": 0, "disagree": 1, "too_close_to_tell": 1}, "on_each_pair's_order": {"agree": 1, "disagree": 0}}, "HSE06-D3(BJ) against r²SCAN+rVV10": {"on_each_member's_sign": {"agree": 2, "disagree": 0}, "on_each_pair's_order": {"agree": 1, "disagree": 0}, "mean_difference": -0.11, "mean_absolute_difference_as_percent_of_the_mean_size": 9.2, "mean_absolute_difference_in_changes_between_members_as_percent_of_their_mean_size": 18.2}, "rev-vdW-DF2 against r²SCAN+rVV10": {"on_each_member's_sign": {"agree": 2, "disagree": 0}, "on_each_pair's_order": {"agree": 1, "disagree": 0}, "mean_difference": 0.21, "mean_absolute_difference_as_percent_of_the_mean_size": 17.6, "mean_absolute_difference_in_changes_between_members_as_percent_of_their_mean_size": 18.2}, "RPBE against r²SCAN+rVV10": {"on_each_member's_sign": {"agree": 0, "disagree": 1, "too_close_to_tell": 1}, "on_each_pair's_order": {"agree": 1, "disagree": 0}, "mean_difference": 1.27, "mean_absolute_difference_as_percent_of_the_mean_size": 106.3, "mean_absolute_difference_in_changes_between_members_as_percent_of_their_mean_size": 36.4}}}, {"quantity": "the reaction energy, in eV", "methods_and_checks": ["Plane-wave PAW DFT on slabs in VASP 6.6.1, with no zero-point terms. A learned potential proposed the structures, r²SCAN+rVV10 converged them, and any other method is a single point on those. This sort of step missed our check against measurements. Against 3 measured activation energies of hydrides' and HCl's sticking on Si(001) and Ge(001), with zero-point terms added and the lowest of our mechanisms for each, r²SCAN+rVV10 was off by 0.33 eV on average (98% of their mean size), and too low in each. On the same structures the error was 0.26 eV (77%) in HSE06-D3(BJ), 0.21 eV (62%) in rev-vdW-DF2, 0.19 eV (57%) in RPBE. An apparent activation energy of sticking is only a rough measure of the saddle's energy from the gas. These checks, and any counts of repeated searches, are from calculations in our DFT code, another code. On our DFT code's structures for 81 cases, VASP's barriers and energies differed from that code's by a mean 0.016 eV in r²SCAN+rVV10 (1.4% of their mean size), by 0.009 eV or less in HSE06-D3(BJ) and RPBE (under 1%), and by 0.031 eV in rev-vdW-DF2 (3%). In the 38 quickest of 64 cases that were repeated whole, r²SCAN+rVV10's values differed by a median 0.013 eV (1%). But three of those searches ended with another path or site, and had values up to fourfold, or 1.5 eV, apart. RPBE has no dispersion term, so can put a state that dispersion binds, as it does a large adsorbed molecule, far too high. The methods' agreement is therefore also counted without it."], "members": [{"member": "GaP, at two bonded surface atoms (bare Ga and bare P)", "note": "In RPBE another of its products lies lower.", "r²SCAN+rVV10": -1.6, "HSE06-D3(BJ)": -1.79, "rev-vdW-DF2": -1.4, "RPBE": -0.25}, {"member": "InP, at two bonded surface atoms (bare In and bare P)", "note": "In its lowest product a fragment is also bonded to a further atom of the surface, and other members may have missed such a form. Its reaction energy is for the product in which Ga(CH₃)₂ goes to the In atom and CH₃ to the P atom, and its other values are for a path on which Ga(CH₃)₂ goes to the P atom and CH₃ to the In atom.", "r²SCAN+rVV10": -1.4, "HSE06-D3(BJ)": -1.54, "rev-vdW-DF2": -1.33, "RPBE": -0.28}], "agreement": {"margin": 0.03, "all methods but RPBE": {"on_each_member's_sign": {"agree": 2, "disagree": 0}, "on_each_pair's_order": {"agree": 1, "disagree": 0}}, "all methods": {"on_each_member's_sign": {"agree": 2, "disagree": 0}, "on_each_pair's_order": {"agree": 0, "disagree": 0, "too_close_to_tell": 1}}, "HSE06-D3(BJ) against r²SCAN+rVV10": {"on_each_member's_sign": {"agree": 2, "disagree": 0}, "on_each_pair's_order": {"agree": 1, "disagree": 0}, "mean_difference": -0.165, "mean_absolute_difference_as_percent_of_the_mean_size": 11.0, "mean_absolute_difference_in_changes_between_members_as_percent_of_their_mean_size": 25.0}, "rev-vdW-DF2 against r²SCAN+rVV10": {"on_each_member's_sign": {"agree": 2, "disagree": 0}, "on_each_pair's_order": {"agree": 1, "disagree": 0}, "mean_difference": 0.135, "mean_absolute_difference_as_percent_of_the_mean_size": 9.0, "mean_absolute_difference_in_changes_between_members_as_percent_of_their_mean_size": 65.0}, "RPBE against r²SCAN+rVV10": {"on_each_member's_sign": {"agree": 2, "disagree": 0}, "on_each_pair's_order": {"agree": 0, "disagree": 0, "too_close_to_tell": 1}, "mean_difference": 1.23, "mean_absolute_difference_as_percent_of_the_mean_size": 82.3, "mean_absolute_difference_in_changes_between_members_as_percent_of_their_mean_size": 115.0}}}]}